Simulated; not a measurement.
{"formula": "Th2Se5", "space_group": "Pbcn", "property": "relaxed structure and ground state", "method": {"name": "r²SCAN", "program": "VASP 6.6.1", "in_general": "The crystal is relaxed with density functional theory in VASP, a plane-wave PAW code, using r²SCAN, a meta-GGA functional, with spin. DFT starts from a learned potential's guess (PET-MAD or PET-OMat) where that lies near the starting structure, and from the starting structure too where the guess goes far. A few collinear magnetic orders are tried wherever a moment survives, and the relaxation keeps the starting symmetry unless such an order lowers it. All this is at 0 K, for perfectly ordered crystals, without zero-point energy, spin–orbit coupling, a Hubbard U or long-range dispersion forces. VASP gives the energies, forces and stresses, and our own optimiser moves the atoms and the cell, with the stress corrected for the finite cutoff."}, "notes": ["Thorium has no stable isotope, so this crystal is radioactive."], "values": {"volume_Å3_per_atom": 24.7, "density_g_per_cm3": 8.25, "formation_energy_eV_per_atom": -1.777, "cohesive_energy_eV_per_atom": 5.28, "band_gap_eV": 1.01, "least_direct_gap_eV": 1.04, "magnetic_order": "none"}, "structure": {"cell": {"a": 8.025, "b": 10.729, "c": 8.034}, "sites": [["Th", "8d", 0.2615, 0.1471, -0.0125], ["Se", "4c", 0, 0.7496, 0.25], ["Se", "8d", 0.1104, 0.1022, 0.3598], ["Se", "8d", 0.1322, 0.3928, 0.1166]], "relaxed_in": "r²SCAN", "starting_structure": "a measured one from the Crystallography Open Database", "before_relaxation": {"space_group": "Pbcn", "cell": {"a": 7.922, "b": 10.715, "c": 7.938}, "sites": [["Th", "8d", 0.245, 0.147, 0.007], ["Se", "4c", 0, 0.755, 0.25], ["Se", "8d", 0.1, 0.112, 0.372], ["Se", "8d", 0.14, 0.4, 0.129]]}}, "measured": ["Measured at an unlisted temperature: a = 7.922 Å, b = 10.715 Å and c = 7.938 Å (Zeitschrift für Kristallographie 214, 341, 1999; COD 8103517). The relaxed volume is 2.7% larger. In the measured cell, the relaxed fractional coordinates put every atom within 0.21 Å of its measured place."], "notes_on_the_results": {"notes": ["Relaxed Th₂Se₅: space group Pbcn, 28 atoms in the primitive cell, 24.70 Å³ per atom, 8.25 g/cm³", "Neighbours: Th has 10 Se at 3.02 to 3.26 Å. Se1 has 4 Th at 3.05 Å. Se2 has 2 Se at 2.50 and 2.92 Å and 4 Th (1 at 3.06, 1 at 3.11 and 2 at 3.26 Å). Se3 has 2 Se at 2.92 and 3.02 Å and 4 Th at 3.02 to 3.13 Å.", "DFT ends in this structure both from the starting structure and from a learned potential's guess.", "Formation energy: −1.777 eV per atom, from fcc Th (space group Fm-3m) and trigonal Se (space group P3_121).", "Magnetism: no moments survive from a start with parallel spins.", "Band gap (r²SCAN): 1.01 eV, indirect, from a point near k = (0.43, 0.5, 0.08) to a point near k = (0.43, 0, 0.08). At their nearest, the two edges' k-points lie 0.29 Å⁻¹ apart. The least direct gap is 1.04 eV, at a point near k = (0.43, 0, 0.08). Here k is in the reciprocal axes of the conventional cell."]}, "run_times": {"this_calculation": ["The learned potential PET-MAD, first guess at the structure, which DFT may not use (28 atoms): 11 s on 4 vCPUs (Intel Xeon).", "VASP, r²SCAN single point, 2 runs (28 atoms, 8 k-points, spin-polarised, light settings): 16 to 17 min each on 4 vCPUs (Intel Xeon).", "VASP, r²SCAN single point (28 atoms, 36 k-points): 7.1 min on 16 vCPUs (AMD EPYC).", "The learned potential PET-OMat, finite-difference Hessian to precondition DFT's relaxation, 3 runs (28 atoms): 9 to 10 s each on 4 vCPUs (AMD EPYC), summing to 29 s.", "VASP, r²SCAN relaxation, 3 runs (28 atoms): from 9.8 min (3×3×3 k-mesh, 4 steps) to 33 min (8 k-points, 8 steps) on 16 vCPUs, summing to 63 min.", "VASP, r²SCAN single point with band energies (28 atoms, 3×3×3 k-mesh, bands at 274 k-points): 72 min on 16 vCPUs (AMD EPYC).", "Together these used 40 vCPU-hours."]}}